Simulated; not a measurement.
{"formula": "Y5Ge3", "space_group": "I4/mcm", "property": "a calculation that gave no result", "of": {"calculation": "magnetocrystalline anisotropy", "settings": {"functional": "r2SCAN", "self-consistent": false}}, "method": {"name": "magnetocrystalline anisotropy, for the crystal as relaxed in r²SCAN", "program": "dft"}, "caution": "The crystal's structure or ground state is in some doubt; see the notes after the results.", "structure": {"cell": {"a": 7.758, "c": 13.39}, "sites": [["Y", "4c", 0, 0, 0], ["Y", "16l", 0.1602, 0.6602, 0.1449], ["Ge", "4a", 0, 0, 0.25], ["Ge", "8h", 0.3564, 0.8564, 0]], "relaxed_in": "r²SCAN", "starting_structure": "a calculated one from the Alexandria database"}, "ground_state": {"method": "r²SCAN", "program": "dft", "energy_above_hull_meV_per_atom": 81, "magnetic_order": "ferromagnetic"}, "notes_on_the_results": {"notes": ["The anisotropy is not settled, since the spins' response to spin–orbit coupling could not be solved.", "The remaining notes are on the crystal's structure and ground state.", "The crystal lies 81 meV per atom above another structure of this formula, one from the Materials Project in space group P6_3/mcm.", "DFT often gives a metal weak moments that the real one lacks, so this one's may not be real."]}, "run_times": {"this_calculation": ["r²SCAN single point with force-theorem magnetic anisotropy, stopped by an error (16 atoms, 5×5×5 k-mesh, spin-polarised): 54 s on 16 vCPUs (AMD EPYC)."]}}